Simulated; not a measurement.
{"formula": "TmFeO3", "space_group": "P6_3cm", "property": "band gap", "method": {"name": "HSE06, without phonons or spin–orbit coupling", "program": "our DFT code", "known_error": "In our tests on 44 magnetic insulators of 3d metals, HSE06 missed the measured gap, mostly an edge of absorption, by 0.7 eV on average, and was usually too wide."}, "notes": ["Whether the gap is direct is judged in the zone of the magnetic cell, which is twice as large as the crystal's primitive cell and folds its bands.", "Real 4f levels can lie within the gap, and absorb light below it.", "Excitations within a partly filled d shell can absorb light far below this gap.", "The remaining notes are on the crystal's structure and ground state.", "Tm is calculated as trivalent, with its 4f electrons held in the core, so their moment and levels are left out. Its PAW file is pslibrary's, regenerated with an added f projector that was set by agreement with VASP.", "Tm's empty 4f level may really lie below the conduction band, and narrow the gap.", "r²SCAN+U can choose the wrong magnetic order, or give one to a crystal that really has none."], "caution": "The crystal's structure or ground state is in some doubt; see the notes after the results.", "values": {"band_gap_eV": 3.04, "gap_type": "indirect, but nearly direct", "least_direct_gap_eV": 3.05, "sizes_of_the_largest_moments_within_atomic_spheres_μB": {"Fe": 3.91, "O": 0.13}}, "structure": {"cell": {"a": 5.985, "c": 11.676}, "sites": [["Tm", "2a", 0, 0, 0], ["Tm", "4b", "1/3", "2/3", 0.0437], ["Fe", "6c", 0.3339, 0, 0.2756], ["O", "2a", 0, 0, 0.2999], ["O", "4b", "1/3", "2/3", 0.2552], ["O", "6c", 0.3049, 0, 0.1101], ["O", "6c", 0.3615, 0, 0.4398]], "relaxed_in": "r²SCAN+U (U = 2.5 eV on Fe)", "starting_structure": "a calculated one from the Materials Project"}, "ground_state": {"method": "r²SCAN+U", "program": "our DFT code", "energy_above_hull_meV_per_atom": 5, "band_gap_eV": 1.98, "magnetic_order_without_4f_moments": "antiferromagnetic", "kind_of_order_is_decided_in_this_method": false}, "notes_on_the_results": {"notes": ["The remaining notes are on the crystal's structure and ground state.", "The crystal lies 5 meV per atom above another structure of this formula, a measured one (COD 2107088) in space group Pnma.", "The magnetic order is undecided, since the lowest states are too close to rank with confidence.", "In rougher runs, whose k-points may differ, another magnetic order lies only 0.1 meV per Fe above the one that is given, and has a gap in r²SCAN+U that is about 0.4 eV narrower.", "A non-collinear magnetic order, of which none was calculated, is likely to be lower.", "In its magnetic order, a distortion shifts atoms by up to 0.02 Å, which is averaged out in the structure that is given."]}, "run_times": {"this_property": ["Our DFT code, HSE06 single point with band energies (60 atoms, 8 k-points, bands at 6 k-points, spin-polarised): 21 min on 32 vCPUs (AMD EPYC)."]}}